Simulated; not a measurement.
{"formula": "Mg2B24C", "space_group": "P-4n2", "property": "Raman spectrum", "method": {"name": "harmonic modes at Γ, from force constants, Born charges and Raman tensors by perturbation theory in r²SCAN, with Placzek's formula for a powder's areas at 532 nm and 300 K, off resonance", "program": "The DFT code, with our own scripts for the modes, their symmetries and their areas", "known_error": "In our tests on 40 insulators, half of 110 measured Raman lines were met within 1.4%, and nine in ten within 7%; the line of largest area was the one that is measured strongest in 8 of 10 crystals (whose spectra we took from memory), and no efficiency was set against a measured one."}, "notes": ["Strongest means of largest area. Widths aren't calculated, and a narrow line may stand taller.", "Only a few kinds of bond are examined in naming a mode's motion, so it may also stretch others.", "Polar modes are given at their transverse frequencies, with only the Raman area that is scattered within about 15 cm⁻¹ of those. Their longitudinal and oblique waves scatter at other frequencies, and are left out of the lines, the total and the shares.", "The remaining notes are on the crystal's structure and ground state.", "The gap in r²SCAN is typically 20 to 30% too narrow, by our tests."], "caution": "Some of these results are doubtful; see the notes after them.", "values": {"lines_allowed_by_symmetry": 99, "strongest_line_cm-1": 457, "strongest_line_percent_of_area": 12, "strongest_line_efficiency_1e-9_per_cm_per_sr": 480, "total_efficiency_1e-9_per_cm_per_sr": 3900, "lines": [{"frequency_cm-1": 140, "symmetry": "E", "area_percent_of_strongest": "<1", "kinetic_energy_and_motion": "Mg 89%"}, {"frequency_cm-1": 161, "symmetry": "B2", "area_percent_of_strongest": "<1", "kinetic_energy_and_motion": "Mg 81%, B 19%"}, {"frequency_cm-1": 182, "symmetry": "B1", "area_percent_of_strongest": "<1", "kinetic_energy_and_motion": "Mg 97%"}, {"frequency_cm-1": 208, "symmetry": "B2", "area_percent_of_strongest": "<1", "kinetic_energy_and_motion": "Mg 76%, B 23%"}, {"frequency_cm-1": 262, "symmetry": "A1", "area_percent_of_strongest": 4, "kinetic_energy_and_motion": "B 100%"}, {"frequency_cm-1": 272, "symmetry": "E", "area_percent_of_strongest": 8, "kinetic_energy_and_motion": "B 90%"}, {"frequency_cm-1": 318, "symmetry": "B2", "area_percent_of_strongest": "<1", "kinetic_energy_and_motion": "B 85%"}, {"frequency_cm-1": 324, "symmetry": "E", "area_percent_of_strongest": 6, "kinetic_energy_and_motion": "Mg 57%, B 42%"}, {"frequency_cm-1": 339, "symmetry": "E", "area_percent_of_strongest": 2, "kinetic_energy_and_motion": "Mg 68%, B 32%"}, {"frequency_cm-1": 375, "symmetry": "B1", "area_percent_of_strongest": "<1", "kinetic_energy_and_motion": "B 82%, C 17%"}, {"frequency_cm-1": 396, "symmetry": "E", "area_percent_of_strongest": 6, "kinetic_energy_and_motion": "Mg 53%, B 47%"}, {"frequency_cm-1": 405, "symmetry": "E", "area_percent_of_strongest": 2, "kinetic_energy_and_motion": "B 89%"}, {"frequency_cm-1": 420, "symmetry": "B2", "area_percent_of_strongest": 1, "kinetic_energy_and_motion": "B 92%"}, {"frequency_cm-1": 427, "symmetry": "B1", "area_percent_of_strongest": 2, "kinetic_energy_and_motion": "B 99%"}, {"frequency_cm-1": 457, "symmetry": "A1", "area_percent_of_strongest": 100, "kinetic_energy_and_motion": "B 100%"}, {"frequency_cm-1": 458, "symmetry": "E", "area_percent_of_strongest": 2, "kinetic_energy_and_motion": "B 86%"}, {"frequency_cm-1": 475, "symmetry": "B1", "area_percent_of_strongest": 1, "kinetic_energy_and_motion": "B 95%"}, {"frequency_cm-1": 481, "symmetry": "E", "area_percent_of_strongest": 4, "kinetic_energy_and_motion": "B 85%"}, {"frequency_cm-1": 496, "symmetry": "B2", "area_percent_of_strongest": "<1", "kinetic_energy_and_motion": "B 69%, C 30%"}, {"frequency_cm-1": 512, "symmetry": "E", "area_percent_of_strongest": 2, "kinetic_energy_and_motion": "B 88%"}, {"frequency_cm-1": 526, "symmetry": "B1", "area_percent_of_strongest": 2, "kinetic_energy_and_motion": "B 86%"}, {"frequency_cm-1": 537, "symmetry": "A1", "area_percent_of_strongest": 9, "kinetic_energy_and_motion": "B 100%"}, {"frequency_cm-1": 540, "symmetry": "E", "area_percent_of_strongest": 3, "kinetic_energy_and_motion": "B 88%"}, {"frequency_cm-1": 542, "symmetry": "B1", "area_percent_of_strongest": "<1", "kinetic_energy_and_motion": "B 97%"}, {"frequency_cm-1": 554, "symmetry": "E", "area_percent_of_strongest": 2, "kinetic_energy_and_motion": "B 84%, Mg 16%"}, {"frequency_cm-1": 556, "symmetry": "B2", "area_percent_of_strongest": 5, "kinetic_energy_and_motion": "B 99%"}, {"frequency_cm-1": 557, "symmetry": "A1", "area_percent_of_strongest": 33, "kinetic_energy_and_motion": "B 100%"}, {"frequency_cm-1": 567, "symmetry": "E", "area_percent_of_strongest": 1, "kinetic_energy_and_motion": "B 96%"}, {"frequency_cm-1": 581, "symmetry": "B2", "area_percent_of_strongest": 1, "kinetic_energy_and_motion": "B 97%"}, {"frequency_cm-1": 581, "symmetry": "E", "area_percent_of_strongest": "<1", "kinetic_energy_and_motion": "B 94%"}, {"frequency_cm-1": 596, "symmetry": "E", "area_percent_of_strongest": 7, "kinetic_energy_and_motion": "B 91%"}, {"frequency_cm-1": 599, "symmetry": "B1", "area_percent_of_strongest": "<1", "kinetic_energy_and_motion": "B 100%"}, {"frequency_cm-1": 600, "symmetry": "A1", "area_percent_of_strongest": 32, "kinetic_energy_and_motion": "B 100%"}, {"frequency_cm-1": 605, "symmetry": "E", "area_percent_of_strongest": 18, "kinetic_energy_and_motion": "B 76%, C 21%"}, {"frequency_cm-1": 609, "symmetry": "E", "area_percent_of_strongest": 3, "kinetic_energy_and_motion": "B 94%"}, {"frequency_cm-1": 617, "symmetry": "A1", "area_percent_of_strongest": 73, "kinetic_energy_and_motion": "B 100%"}, {"frequency_cm-1": 635, "symmetry": "E", "area_percent_of_strongest": "<1", "kinetic_energy_and_motion": "B 98%"}, {"frequency_cm-1": 637, "symmetry": "B1", "area_percent_of_strongest": 3, "kinetic_energy_and_motion": "B 83%, C 17%"}, {"frequency_cm-1": 654, "symmetry": "B1", "area_percent_of_strongest": 1, "kinetic_energy_and_motion": "B 98%"}, {"frequency_cm-1": 660, "symmetry": "E", "area_percent_of_strongest": 1, "kinetic_energy_and_motion": "B 90%"}, {"frequency_cm-1": 667, "symmetry": "A1", "area_percent_of_strongest": 5, "kinetic_energy_and_motion": "B 100%"}, {"frequency_cm-1": 677, "symmetry": "E", "area_percent_of_strongest": 14, "kinetic_energy_and_motion": "B 87%"}, {"frequency_cm-1": 679, "symmetry": "B2", "area_percent_of_strongest": 2, "kinetic_energy_and_motion": "B 86%"}, {"frequency_cm-1": 681, "symmetry": "A1", "area_percent_of_strongest": 3, "kinetic_energy_and_motion": "B 100%"}, {"frequency_cm-1": 689, "symmetry": "B1", "area_percent_of_strongest": 5, "kinetic_energy_and_motion": "B 99%"}, {"frequency_cm-1": 692, "symmetry": "B2", "area_percent_of_strongest": 3, "kinetic_energy_and_motion": "B 87%"}, {"frequency_cm-1": 693, "symmetry": "E", "area_percent_of_strongest": 5, "kinetic_energy_and_motion": "B 86%"}, {"frequency_cm-1": 704, "symmetry": "A1", "area_percent_of_strongest": 13, "kinetic_energy_and_motion": "B 100%"}, {"frequency_cm-1": 705, "symmetry": "E", "area_percent_of_strongest": 15, "kinetic_energy_and_motion": "B 97%"}, {"frequency_cm-1": 725, "symmetry": "B2", "area_percent_of_strongest": "<1", "kinetic_energy_and_motion": "B 98%"}, {"frequency_cm-1": 725, "symmetry": "B1", "area_percent_of_strongest": "<1", "kinetic_energy_and_motion": "B 95%; stretches B–B"}, {"frequency_cm-1": 726, "symmetry": "E", "area_percent_of_strongest": 4, "kinetic_energy_and_motion": "B 95%; stretches B–B"}, {"frequency_cm-1": 729, "symmetry": "B2", "area_percent_of_strongest": 8, "kinetic_energy_and_motion": "B 98%"}, {"frequency_cm-1": 748, "symmetry": "E", "area_percent_of_strongest": 8, "kinetic_energy_and_motion": "B 95%"}, {"frequency_cm-1": 754, "symmetry": "A1", "area_percent_of_strongest": 14, "kinetic_energy_and_motion": "B 100%"}, {"frequency_cm-1": 758, "symmetry": "E", "area_percent_of_strongest": 1, "kinetic_energy_and_motion": "B 97%; stretches B–B"}, {"frequency_cm-1": 762, "symmetry": "E", "area_percent_of_strongest": "<1", "kinetic_energy_and_motion": "B 97%; stretches B–B"}, {"frequency_cm-1": 766, "symmetry": "B2", "area_percent_of_strongest": "<1", "kinetic_energy_and_motion": "B 97%"}, {"frequency_cm-1": 773, "symmetry": "B1", "area_percent_of_strongest": "<1", "kinetic_energy_and_motion": "B 98%; stretches B–B"}, {"frequency_cm-1": 786, "symmetry": "E", "area_percent_of_strongest": 3, "kinetic_energy_and_motion": "B 98%; stretches B–B"}, {"frequency_cm-1": 788, "symmetry": "B2", "area_percent_of_strongest": "<1", "kinetic_energy_and_motion": "B 98%; stretches B–B"}, {"frequency_cm-1": 790, "symmetry": "B2", "area_percent_of_strongest": 3, "kinetic_energy_and_motion": "B 97%; stretches B–B"}, {"frequency_cm-1": 797, "symmetry": "B1", "area_percent_of_strongest": 8, "kinetic_energy_and_motion": "B 97%; stretches B–B"}, {"frequency_cm-1": 797, "symmetry": "E", "area_percent_of_strongest": 10, "kinetic_energy_and_motion": "B 96%; stretches B–B"}, {"frequency_cm-1": 797, "symmetry": "A1", "area_percent_of_strongest": 12, "kinetic_energy_and_motion": "B 100%; stretches B–B"}, {"frequency_cm-1": 800, "symmetry": "E", "area_percent_of_strongest": "<1", "kinetic_energy_and_motion": "B 98%; stretches B–B"}, {"frequency_cm-1": 819, "symmetry": "A1", "area_percent_of_strongest": 25, "kinetic_energy_and_motion": "B 100%; stretches B–B"}, {"frequency_cm-1": 825, "symmetry": "B2", "area_percent_of_strongest": 35, "kinetic_energy_and_motion": "B 100%"}, {"frequency_cm-1": 828, "symmetry": "E", "area_percent_of_strongest": 1, "kinetic_energy_and_motion": "B 90%; stretches B–B"}, {"frequency_cm-1": 842, "symmetry": "B2", "area_percent_of_strongest": "<1", "kinetic_energy_and_motion": "B 90%; stretches B–B"}, {"frequency_cm-1": 843, "symmetry": "E", "area_percent_of_strongest": "<1", "kinetic_energy_and_motion": "B 99%; stretches B–B"}, {"frequency_cm-1": 843, "symmetry": "B1", "area_percent_of_strongest": "<1", "kinetic_energy_and_motion": "B 96%; stretches B–B"}, {"frequency_cm-1": 854, "symmetry": "B1", "area_percent_of_strongest": "<1", "kinetic_energy_and_motion": "B 72%, C 28%"}, {"frequency_cm-1": 874, "symmetry": "A1", "area_percent_of_strongest": "<1", "kinetic_energy_and_motion": "B 100%; stretches B–B"}, {"frequency_cm-1": 874, "symmetry": "B1", "area_percent_of_strongest": "<1", "kinetic_energy_and_motion": "B 100%; stretches B–B"}, {"frequency_cm-1": 879, "symmetry": "B2", "area_percent_of_strongest": 1, "kinetic_energy_and_motion": "B 88%; stretches B–B"}, {"frequency_cm-1": 881, "symmetry": "E", "area_percent_of_strongest": 3, "kinetic_energy_and_motion": "B 93%; stretches B–B"}, {"frequency_cm-1": 883, "symmetry": "E", "area_percent_of_strongest": "<1", "kinetic_energy_and_motion": "B 92%; stretches B–B"}, {"frequency_cm-1": 891, "symmetry": "A1", "area_percent_of_strongest": 8, "kinetic_energy_and_motion": "B 100%; stretches B–B"}, {"frequency_cm-1": 900, "symmetry": "E", "area_percent_of_strongest": "<1", "kinetic_energy_and_motion": "B 92%; stretches B–B"}, {"frequency_cm-1": 914, "symmetry": "B1", "area_percent_of_strongest": "<1", "kinetic_energy_and_motion": "B 100%; stretches B–B"}, {"frequency_cm-1": 918, "symmetry": "E", "area_percent_of_strongest": "<1", "kinetic_energy_and_motion": "B 99%; stretches B–B"}, {"frequency_cm-1": 920, "symmetry": "B2", "area_percent_of_strongest": 2, "kinetic_energy_and_motion": "B 97%; stretches B–B"}, {"frequency_cm-1": 936, "symmetry": "A1", "area_percent_of_strongest": 27, "kinetic_energy_and_motion": "B 100%; stretches B–B"}, {"frequency_cm-1": 939, "symmetry": "E", "area_percent_of_strongest": "<1", "kinetic_energy_and_motion": "B 73%, C 25%"}, {"frequency_cm-1": 950, "symmetry": "E", "area_percent_of_strongest": "<1", "kinetic_energy_and_motion": "B 77%, C 23%"}, {"frequency_cm-1": 961, "symmetry": "B1", "area_percent_of_strongest": 2, "kinetic_energy_and_motion": "B 100%; stretches B–B"}, {"frequency_cm-1": 963, "symmetry": "A1", "area_percent_of_strongest": 85, "kinetic_energy_and_motion": "B 100%; stretches B–B"}, {"frequency_cm-1": 987, "symmetry": "E", "area_percent_of_strongest": "<1", "kinetic_energy_and_motion": "B 87%; stretches B–B"}, {"frequency_cm-1": 1006, "symmetry": "A1", "area_percent_of_strongest": 74, "kinetic_energy_and_motion": "B 100%; stretches B–B"}, {"frequency_cm-1": 1011, "symmetry": "B2", "area_percent_of_strongest": 5, "kinetic_energy_and_motion": "B 99%; stretches B–B"}, {"frequency_cm-1": 1016, "symmetry": "E", "area_percent_of_strongest": 1, "kinetic_energy_and_motion": "B 95%; stretches B–B"}, {"frequency_cm-1": 1021, "symmetry": "E", "area_percent_of_strongest": "<1", "kinetic_energy_and_motion": "B 98%; stretches B–B"}, {"frequency_cm-1": 1024, "symmetry": "B1", "area_percent_of_strongest": "<1", "kinetic_energy_and_motion": "B 100%; stretches B–B"}, {"frequency_cm-1": 1028, "symmetry": "E", "area_percent_of_strongest": 9, "kinetic_energy_and_motion": "B 98%; stretches B–B"}, {"frequency_cm-1": 1032, "symmetry": "B2", "area_percent_of_strongest": 6, "kinetic_energy_and_motion": "B 100%; stretches B–B"}, {"frequency_cm-1": 1112, "symmetry": "B1", "area_percent_of_strongest": "<1", "kinetic_energy_and_motion": "B 100%; stretches B–B"}, {"frequency_cm-1": 1117, "symmetry": "E", "area_percent_of_strongest": "<1", "kinetic_energy_and_motion": "B 100%; stretches B–B"}, {"frequency_cm-1": 1121, "symmetry": "A1", "area_percent_of_strongest": 41, "kinetic_energy_and_motion": "B 100%; stretches B–B"}], "optical_modes_by_where_symmetry_allows_them": {"Raman": "18A1 + 20B1", "Raman and infrared": "20B2 + 41E", "neither Raman nor infrared": "19A2"}, "mean_electronic_permittivity": 7.81}, "structure": {"cell": {"a": 8.947, "c": 5.077}, "sites": [["Mg", "2a", 0, 0, 0], ["Mg", "2c", 0, 0.5, 0.25], ["B", "8i", 0.0778, 0.2407, 0.9153], ["B", "8i", 0.0797, 0.3252, 0.5985], ["B", "8i", 0.0926, 0.7692, 0.0874], ["B", "8i", 0.0985, 0.6938, 0.4164], ["B", "8i", 0.116, 0.1283, 0.6245], ["B", "8i", 0.2354, 0.2514, 0.4149], ["C", "2b", 0, 0, 0.5]], "relaxed_in": "r²SCAN", "starting_structure": "a calculated one from the Materials Project"}, "ground_state": {"method": "r²SCAN", "program": "dft", "energy_above_hull_meV_per_atom": 0, "magnetic_order": "none"}, "notes_on_the_results": {"notes": ["The line at 963 cm⁻¹ is 85% as strong as the strongest, so a small error could make them change places.", "In the vibration at 457 cm⁻¹, with the largest move of an atom taken as 0.1 Å, the first-order changes of length include −0.04 to +0.13 Å for B–B (1.68 to 1.95 Å long, and changing most at 1.95) and −0.05 to +0.01 Å for Mg–B (2.12 to 2.47 Å long, and changing most at 2.12).", "For the three strongest lines, the sites with at least 15% of the kinetic energy are: B4 (48%) and B2 (30%) in the A1 line at 457 cm⁻¹; B5 (37%) and B4 (37%) in the A1 line at 963 cm⁻¹; B3 (44%) and B1 (36%) in the A1 line at 1006 cm⁻¹. An element's sites are numbered in the structure's order.", "With a least direct gap of only 2.83 eV in r²SCAN, the Raman strengths are rough, and in our test a gap of 1.2 eV gave ZnO the wrong strongest line. They grow fast as a gap narrows, so any error in the gap shows in them, and a laser of 2.33 eV that is near the real gap, or above it, gives other strengths, by resonance.", "A separate calculation of its harmonic spectrum, by frozen waves, found no imaginary mode at its own wavevectors."]}, "run_times": {"this_property": ["r²SCAN DFPT Γ-point phonons, permittivity and Born charges with their ground state (54 atoms, 54 k-points, further k-points of its own for the field's response): 3.8 min on 16 vCPUs (AMD EPYC).", "r²SCAN DFPT Raman tensors and χ⁽²⁾ with their ground state (54 atoms, 45 k-points, further k-points of its own for the field's response): 2.2 min on 16 vCPUs (AMD EPYC).", "Together these used 95 vCPU-minutes."]}}